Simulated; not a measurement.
{"formula": "LaVN2", "space_group": "C2", "property": "magnetic ground state among collinear orders", "method": {"name": "r²SCAN", "program": "dft", "known_error": "On metals of V to Ni other than oxides and halides in our tests, it told rightly whether a magnet has a net moment or is an antiferromagnet in 82 of 96, made strong magnets' net moments 14% too large on average, and gave moments to 13 of 22 that have no magnetic order. Its competing phases and elements may have used any of our builds. Put on one zero, their energies agreed within 0.13 meV per atom in nine of ten, but about one magnetic run in fifty ended in another state."}, "notes": ["The moments are spins alone, and a site's is that within a sphere whose radius is about 0.4 of its atom's shortest bond.", "A label such as V1 counts that element's sites, in the structure's order.", "Plain r²SCAN's moments in the antiferromagnetic metals that we tested were about right where the measured ones are large, but 1 to 2 μB too high where those are about 2 μB or less. Plain r²SCAN also gives moments, small or large, to many metals that have no magnetic order."], "caution": "Some of these results are doubtful; see the notes after them.", "structure": {"cell": {"a": 9.565, "b": 5.703, "c": 6.626, "beta": 90.18}, "sites": [["La", "2a", 0, 0, 0], ["La", "4c", 0.1715, 0.4837, 0.6611], ["V", "2b", 0, 0.0491, 0.5], ["V", "4c", 0.1974, 0.4522, 0.1576], ["N", "4c", 0.0746, 0.2479, 0.316], ["N", "4c", 0.1505, 0.9175, 0.6384], ["N", "4c", 0.2354, 0.7462, 0.0393]], "relaxed_in": "r²SCAN", "starting_structure": "a calculated one from the Alexandria database"}, "values": {"magnetic_order": "antiferromagnetic", "kind_of_order_is_decided_in_this_method": true, "net_moment_μB_per_formula_unit": 0.0, "site_moments_μB": {"V1": [0.22, -0.22], "V2": [1.06, -1.06], "N2": [0.04, -0.04], "N3": [0.13, -0.13], "N1": [0.07, -0.07]}, "list_of_orders": [{"order": "spins opposed in none of the V–V pairs at 3.70 Å, all at 4.43 Å and 2/3 at 5.58 Å (0.6 μB on only 2/3 of the V)", "energy_meV_per_magnetic_atom": -17.0}, {"order": "parallel spins (0.5 μB on V)", "energy_meV_per_magnetic_atom": 0}, {"order": "no moments", "energy_meV_per_magnetic_atom": 11.9}, {"order": "spins opposed in 2/3 of the V–V pairs at 5.58 Å (0.2 μB on only 1/3 of the V)", "energy_meV_per_magnetic_atom": 12.9}]}, "ground_state": {"method": "r²SCAN", "program": "dft", "energy_above_hull_meV_per_atom": 57}, "notes_on_the_results": {"notes": ["By their coarse meshes of k-points, the list's energies can be several meV off.", "The crystal's relaxation began in space group P3_121 with 12 atoms in the primitive cell, and didn't keep that symmetry.", "Spins are parallel out to 3.68 Å, and opposed in all of the V2–V2 pairs at 4.31 Å and in all at 5.45 Å. That leaves out the V atoms with smaller moments. The pairs that N bridges at over 140° are V–N–V at 3.68 Å (156°) and 3.74 Å (166°), all parallel; and V–N–V at 3.71 Å (149°), all opposed.", "This is the lowest state found from 11 collinear starts. The list's distances and energies, per magnetic atom, are from rougher runs with fewer k-points, on the structure relaxed from parallel spins. The order that ends lowest has 1/3 at 3.70 Å, 1/3 at 4.43 Å and 2/3 at 5.58 Å opposed. With the two compared states relaxed and with the full k-points, this state lies 60 meV per magnetic atom below parallel spins. The atoms that count as magnetic here are 2/3 of the V.", "This order ends lower than any in the list, after a relaxation that strains the crystal by up to 2.1% and shifts atoms by up to 0.20 Å."]}}